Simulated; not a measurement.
{"formula": "Na2CrCl4", "space_group": "P2_1/c", "property": "orbital make-up of the electronic states", "method": {"name": "r²SCAN+U (U = 1 eV on Cr), with Löwdin's projections of the states", "program": "our DFT code", "known_error": "In our tests on eleven compounds of Cr to Ni, VASP's U, which acts on other orbitals than our DFT code's, gave the d states 1 to 9 points more of the valence edge, in one made the lowest empty state another band's, and moved the d states' centre up by up to 0.4 eV and the anion's p down by up to 0.6 in the five where those were compared, while another choice of orbitals often changes a share by 10 to 60% of itself."}, "notes": ["Our DFT code projects the states on free atoms' orbitals, made orthogonal by Löwdin's method, and our own script averages over energy, so counts and shares are approximate.", "A shell's centre is the mean energy of the middle 80% of its filled states, over all its element's atoms, and its marks are the means around their 10% and 90% points. Its count includes its share of the bonds, so a formally empty shell has one too.", "Energies are from the valence-band top, and states are counted down to −17 eV. A shell may have gaps between its marks, so its centre is a mean and needn't be a level. Weight in a distant band can pull a mark far out, and the centre too.", "The U lowers the filled states of the shell that it acts on and raises the empty ones, so these figures depend on its size.", "The shares of the highest filled and the lowest empty state are means over any states that are degenerate with them. Those within 0.3 eV can differ, since a flatter band nearby can outweigh that state.", "The rest of the states lies in shells that aren't named, such as most elements' outer s, or in no orbital, as between the atoms. Most metals' empty p shells aren't projected on, so their neighbours' counts and shares take in part of that weight.", "The remaining notes are on the crystal's structure and ground state.", "In our tests on five chlorides and bromides, the gap in r²SCAN with a U was up to 1.5 eV too narrow.", "r²SCAN+U can choose the wrong magnetic order, or give one to a crystal that really has none."], "caution": "The crystal's structure or ground state is in some doubt; see the notes after the results.", "structure": {"cell": {"a": 3.948, "b": 11.529, "c": 6.939, "beta": 92.33}, "sites": [["Na", "4e", 0.4845, 0.1816, 0.5941], ["Cr", "2a", 0, 0, 0], ["Cl", "4e", 0.0106, 0.6963, 0.6158], ["Cl", "4e", 0.44, 0.0473, 0.2421]], "relaxed_in": "r²SCAN+U (U = 1 eV on Cr)", "starting_structure": "a measured one from the Crystallography Open Database"}, "values": {"filled_shells": {"Cr 3d": {"electrons_per_atom": 4.6, "centre_eV": -1.75, "lower_mark_eV": -4.4, "upper_mark_eV": -0.2}, "Cl 3p": {"electrons_per_atom": 5.6, "centre_eV": -3.55, "lower_mark_eV": -4.7, "upper_mark_eV": -2.4}}, "shares_within_0.3_eV_of_the_valence_band_top_percent": {"Cr 3d": 72, "Cl 3p": 23, "the rest": 5}, "shares_within_0.3_eV_of_the_conduction_band_bottom_percent": {"Cr 3d": 71, "Cl 3p": 23, "the rest": 6}, "shares_of_the_highest_filled_state_percent": {"Cr 3d": 70, "Cl 3p": 25, "the rest": 5}, "shares_of_the_lowest_empty_state_percent": {"Cr 3d": 71, "Cl 3p": 21, "the rest": 8}}, "ground_state": {"method": "r²SCAN+U", "program": "our DFT code", "energy_above_hull_meV_per_atom": 4, "magnetic_order": "antiferromagnetic"}, "notes_on_the_results": {"notes": ["The remaining notes are on the crystal's structure and ground state.", "The electrons with a U may settle in several states, and this is the lowest that a search found in this cell."]}, "run_times": {"this_property": ["Our DFT code, r²SCAN+U single point with density of states (28 atoms, 48 k-points, 280-point k-mesh for the density of states, spin-polarised): 86 s on 16 vCPUs (AMD EPYC)."]}}